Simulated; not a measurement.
{"film": "amorphous InGaZnO₄", "defect": "an oxygen vacancy", "method": "Plane-wave PAW DFT in VASP 6.6.1, with the potentials In_d, Ga_d_GW, Zn, O and H, at 450 eV, in a periodic amorphous cell of about 72 metal atoms, made self-consistent at the one k-point (¼, ¼, ¼). Each run begins with a rough one in PBEsol, which in a charged cell gives a BRMIX warning, as it starts from neutral atoms. Every run is a single point at a structure that r²SCAN relaxed in our DFT code, in a cell that a learned potential had quenched. A defect's structure is a minimum from a search about one site. It needn't be the lowest there, nor its charge the stable one. The cell has one defect for about 100 O, and a uniform background cancels any charge. Its O are matched to the perfect film's by the least movement, which also names any vacant site, and a distance from the defect is from the nearest of that site and its H. The O K edge is the absorption of X-rays by one O's 1s electron, in the dipole approximation, as the mean of three polarisations. The cell is made self-consistent, without spin, with a whole 1s electron or half of one taken from that O and from the cell, in the meta-GGA r²SCAN or LAK. With that density held, the empty levels are found at four special k-points. A line's energy is its level, plus the cost in total energy of the whole hole in the same functional, plus one constant for each method, which puts crystalline ZnO's highest peak at 537.6 eV, the median of seven published spectra, which span 1.1 eV. Lines are Gaussians, 1 eV wide at half height, and there are no vibrations or excitations of a second electron. Everything is for 528 to 548 eV. The edge is where the cross-section first reaches 0.25 Mb, the mean energy is weighted by it, and a peak is a maximum that stands out by 3% of the highest. An initial-state shift is the depth of r²SCAN's 1s level with no hole, less the mean in the perfect cell. For that, the levels of the half of the atoms that lie furthest from the defect are aligned with the perfect cell's. The O is the hydroxyl's, or at a vacancy the one within 4 Å whose level the vacancy changes most, up or down. It's compared with the O at the same site of the perfect film. A film's spectrum would be the mean over all its O. In, Ga and Zn count as bonded to O within 2.65, 2.35 and 2.5 Å, and to H within 2.45, 2.2 and 2.25, and H to O within 1.3.", "film's_making": "The film is modelled by 8 cubic, periodic and stoichiometric cells of 168 atoms, with no surface and no hydrogen of their own. A learned potential cooled each from a melt, at 10 K/ps from 1,900 to 700 K, at no pressure. r²SCAN relaxed the cells to zero pressure, though a cube keeps a shear stress of about 1 GPa, and aged them: it put a vacancy (neutral, and +2) or a proton at each O, or a hydride beside each metal atom, relaxed, undid that and relaxed again, and kept any form that was over 0.04 eV lower with no O–O or metal–metal bond. A wider search can still find lower ones. A sputtered or ALD film isn't made so, and its structure may differ.", "known_errors": "At three sites in r²SCAN with a whole hole, a 3×3×3 mesh in place of the four k-points changed the cross-section by 1% on average, and moved the edge and peaks by at most 0.1 eV, though a faint peak can come or go. No larger cell was tried, and no second code has repeated a spectrum.", "lab_check": "Six measured peaks of crystalline β-Ga₂O₃, In₂O₃ and Mg(OH)₂ were compared with our nearest ones. On the scale that we had fixed beforehand, from the highest peaks of ZnO and MgO, r²SCAN's with a whole hole were 1.0 eV off on average, or 30% of the peaks' spacing, which misses our bar of 15%. That matched different peaks of MgO, so after seeing the spectra we set the scale here on ZnO alone. On it the miss is 0.5 eV (15%) with a whole hole in either functional, which is no fresh test. Half a hole does as well on the oxides, but gives no separate first peak in the hydroxide. The heights weren't checked, and we found no measured spectrum of a film like these or of a defect.", "series": "O K edges: oxygen vacancies in amorphous InGaZnO₄", "cell": {"name": "cell 4, site 106", "atoms_with_no_defect": "In24 Ga24 Zn24 O96", "side_Å": 12.96, "film's_density_g/cm³": 5.84}, "charge": "0", "metals_about_the_vacant_site_in_the_perfect_film": "GaZn3", "atoms_within_4_Å_of_the_defect_or_described_below,_by_their_numbers_in_this_cell,_xyz_in_Å": "the vacant site: 0.00 0.00 0.00; Ga 34: -0.23 1.30 0.77; Zn 60: -0.75 -1.06 0.82; Zn 63: -1.23 -0.17 -2.28; Zn 67: 2.29 -1.13 0.85; O 103: -0.88 -2.50 -0.56; O 164: -0.23 2.75 -0.40; O 107: 1.86 -2.03 -0.82; O 142: 0.95 -1.66 2.34; O 110: 0.45 -0.65 -2.97; O 146: 0.99 2.13 2.01; O 81: -2.53 -1.01 1.60; O 112: -1.62 2.01 1.97; O 128: -2.91 -1.02 -1.66; Ga 33: 0.65 -3.49 -0.74; O 94: -1.73 1.64 -2.81; Ga 41: 2.23 -1.29 -2.64; Ga 38: -0.64 2.96 -2.16; Ga 36: -3.02 0.72 2.08; O 153: 2.66 2.60 -0.43; O 162: 3.68 0.06 1.24; O 156: 3.28 0.23 -2.26", "O": "atom 112", "is": "the most changed O within 4 Å", "neighbours_(and_how_many_O_each_metal_has)": "Ga at 1.91 Å (4 O), Ga at 1.96 Å (5 O), Ga at 1.97 Å (3 O), In at 2.47 Å (6 O)", "from_the_defect_Å": 3.25, "in_the_perfect_film": "Ga at 1.86 Å (4 O), Ga at 1.90 Å (4 O), Ga at 2.00 Å (5 O)", "moved_from_there_Å": 0.09, "initial-state_shift_in_r²SCAN_eV": 0.16, "of_which_the_change_from_the_perfect_film_eV": -0.29, "absorption_in_the_perfect_film": {"cross-section_in_Mb_at_every_0.5_eV_from_528_eV": {"r²SCAN, whole hole": "0.00 0.00 0.00 0.00 0.00 0.00 0.00 0.02 0.07 0.19 0.38 0.62 0.84 0.97 1.15 1.16 0.95 0.80 0.84 0.88 0.84 0.73 0.68 0.67 0.65 0.62 0.62 0.59 0.50 0.44 0.43 0.40 0.38 0.36 0.33 0.32 0.34 0.36 0.36 0.37 0.36", "r²SCAN, half a hole": "0.00 0.00 0.00 0.00 0.00 0.00 0.02 0.05 0.10 0.18 0.31 0.53 0.69 0.86 1.07 1.11 0.96 0.94 1.04 1.11 1.04 0.89 0.84 0.83 0.81 0.80 0.81 0.74 0.66 0.63 0.58 0.53 0.49 0.44 0.41 0.42 0.43 0.41 0.43 0.41 0.39", "LAK, whole hole": "0.00 0.00 0.00 0.00 0.00 0.00 0.01 0.03 0.08 0.20 0.39 0.61 0.81 0.93 1.12 1.14 0.93 0.79 0.82 0.83 0.77 0.69 0.66 0.65 0.63 0.60 0.58 0.57 0.49 0.43 0.42 0.39 0.38 0.36 0.33 0.31 0.33 0.35 0.34 0.37 0.36"}, "peaks_in_eV_(and_Mb)": {"r²SCAN, whole hole": "535.2 (1.19), 537.5 (0.88)", "r²SCAN, half a hole": "535.3 (1.12), 537.6 (1.11)", "LAK, whole hole": "535.3 (1.17), 537.3 (0.83)"}, "edge_eV": {"r²SCAN, whole hole": 532.69, "r²SCAN, half a hole": 532.81, "LAK, whole hole": 532.65}, "mean_energy_eV": {"r²SCAN, whole hole": 538.9, "r²SCAN, half a hole": 539.31, "LAK, whole hole": 538.89}}, "absorption_with_the_defect": {"cross-section_in_Mb_at_every_0.5_eV_from_528_eV": {"r²SCAN, whole hole": "0.00 0.00 0.00 0.00 0.00 0.00 0.02 0.06 0.13 0.23 0.42 0.68 0.82 0.97 1.08 0.95 0.74 0.69 0.81 0.91 0.86 0.80 0.86 0.84 0.73 0.69 0.64 0.55 0.47 0.44 0.42 0.39 0.36 0.32 0.27 0.28 0.31 0.32 0.35 0.37 0.36", "r²SCAN, half a hole": "0.00 0.00 0.00 0.00 0.01 0.03 0.06 0.11 0.15 0.24 0.44 0.64 0.75 0.91 1.00 0.87 0.75 0.82 1.03 1.10 0.96 0.92 0.98 0.96 0.95 0.94 0.86 0.73 0.67 0.63 0.57 0.50 0.43 0.37 0.36 0.37 0.37 0.40 0.42 0.41 0.42", "LAK, whole hole": "0.00 0.00 0.00 0.00 0.00 0.01 0.03 0.07 0.13 0.24 0.43 0.65 0.77 0.93 1.05 0.92 0.73 0.69 0.78 0.84 0.81 0.78 0.82 0.81 0.72 0.67 0.62 0.53 0.45 0.44 0.41 0.38 0.35 0.31 0.27 0.28 0.31 0.31 0.34 0.36 0.36"}, "peaks_in_eV_(and_Mb)": {"r²SCAN, whole hole": "535.0 (1.08), 537.5 (0.91), 539.2 (0.88)", "r²SCAN, half a hole": "534.9 (1.00), 537.3 (1.11), 539.1 (0.98)", "LAK, whole hole": "535.0 (1.05), 537.5 (0.84), 539.2 (0.83)"}, "edge_eV": {"r²SCAN, whole hole": 532.57, "r²SCAN, half a hole": 532.55, "LAK, whole hole": 532.54}, "mean_energy_eV": {"r²SCAN, whole hole": 538.84, "r²SCAN, half a hole": 539.17, "LAK, whole hole": 538.84}}, "change_from_the_perfect_film_eV": {"edge": {"r²SCAN, whole hole": -0.12, "r²SCAN, half a hole": -0.27, "LAK, whole hole": -0.11}, "mean energy": {"r²SCAN, whole hole": -0.06, "r²SCAN, half a hole": -0.14, "LAK, whole hole": -0.06}}, "run_times": ["r²SCAN ground state, with core levels and field gradients, in VASP, 2 runs (167 to 168 atoms): 507 to 1,881 s each on 16 vCPUs (Intel Xeon).", "r²SCAN single point with a core hole, and its absorption at that density, in VASP, 2 runs (167 to 168 atoms): 2,019 to 2,856 s each on 16 vCPUs (Intel Xeon).", "r²SCAN single point with half a core hole, and its absorption at that density, in VASP, 2 runs (167 to 168 atoms): 2,040 to 2,875 s each on 16 vCPUs (AMD EPYC, Intel Xeon).", "LAK single point with a core hole, and its absorption at that density, in VASP, 2 runs (167 to 168 atoms): 2,026 to 2,228 s each on 16 vCPUs (Intel Xeon).", "LAK ground state, with core levels and field gradients, in VASP, 2 runs (167 to 168 atoms): 571 to 911 s each on 16 vCPUs (AMD EPYC, Intel Xeon)."]}